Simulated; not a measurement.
{"formula": "YVO4", "space_group": "I4_1/a", "property": "point defect", "of": {"defect": "N on O's site"}, "method": {"name": "r²SCAN supercell at one k-point, searched from several starting structures in PBEsol, relaxed in VASP, given its energies by single points in our DFT code, corrected for its size, and set against HSE06's band edges", "program": "VASP 6.6.1 for the supercells' structures, with our DFT code for their energies, our DFT code for the band edges and the permittivity, and pydefect 0.10.1 for the correction", "known_error": "Twenty-four acceptors' levels were 0.26 eV from measured ones on average, and mostly too deep; formation energies were 0.5 eV off for Schottky and Frenkel pairs, nearly all in halides, and a like calculation of neutral oxygen vacancies was 0.8 eV off. All those tests but the oxygen vacancies' had VASP's energies for the supercells, and not our DFT code's. The cells weren't relaxed again in our DFT code, which would usually change the energies only slightly. A capture's relaxation and emission peak are more sensitive to that."}, "notes": ["Charges from +3 to −1 were calculated, in a supercell of 60 atoms whose images lie 9.7 Å apart. There, at one mean-value k-point, away from Γ, VASP relaxed 14 defect structures with PBEsol, and then, with r²SCAN, the best at each charge that the defect held. A relaxation stops, often at its first step in the second functional, once it is predicted to gain under 4 meV more in the first or 8 meV in the second, and that gain is counted. One that runs out of steps may have up to 50 meV left. The size correction (after Kumagai and Oba) uses a static permittivity of 12.0 to 17.4 by axis.", "The remaining notes are on the crystal's structure and ground state.", "A real form can lie above another if it is made at high pressure or temperature. DFT can also misrank two forms, as r²SCAN puts rutile above anatase, and hcp Co above bcc.", "In our tests on thirteen oxides of pentavalent V, the gap in r²SCAN was from 13% narrower than the measured one to 30% wider, and more often wider."], "structure": {"origin_choice": 2, "cell": {"a": 5.028, "c": 11.203}, "sites": [["Y", "4a", 0, 0.25, 0.125], ["V", "4b", 0, 0.25, 0.625], ["O", "16f", 0.1446, 0.0034, 0.2946]], "relaxed_in": "r²SCAN", "starting_structure": "a calculated one from the Materials Project"}, "values": {"host_band_gap_eV": 4.4, "stable_charges": [3, 2, 1, 0, -1], "further_charges_may_be_stable": true, "transition_levels": [{"charges": "+3/+2", "above_valence_band_eV": null, "below_conduction_band_eV": null}, {"charges": "+2/+1", "above_valence_band_eV": 1.63, "below_conduction_band_eV": 2.77}, {"charges": "+1/0", "above_valence_band_eV": 1.8, "below_conduction_band_eV": 2.6}, {"charges": "0/-1", "above_valence_band_eV": 2.12, "below_conduction_band_eV": 2.28}], "formation_energy_with_fermi_level_at_valence_band_top_eV": {"+3": null, "+2": -0.44, "+1": null, "0": 2.99, "-1": 5.11}, "formation_energy_with_fermi_level_in_mid_gap_eV": 2.91, "growth_for_these_energies": {"favours_the_defect": "most", "chemical_potentials_from_elements_at_0_K_eV": {"N": -1.03, "O": -3.12}, "in_equilibrium_with": ["N₂ gas at 1000 K and 1 bar", "solid YVO₃"]}, "unpaired_electrons": {"+3": null, "+2": 1, "+1": null, "0": 1, "-1": 0}, "capture_of_a_carrier": {"charge_before": 0, "captures": "electron", "zero_phonon_line_eV": 2.28, "relaxation_energy_eV": null, "mean_phonon_energy_meV": null, "huang_rhys_factor": null, "classical_barrier_to_nonradiative_capture_eV": null, "emission_peak_if_radiative_eV": null, "emission_width_at_300_K_eV": null}}, "ground_state": {"method": "r²SCAN", "program": "our DFT code", "energy_above_hull_meV_per_atom": 24, "magnetic_order": "none"}, "notes_on_the_results": {"notes": ["Aligned by the mean electrostatic potential, HSE06's valence-band top lies 0.71 eV below r²SCAN's, and its conduction-band bottom 0.56 eV above r²SCAN's, whose gap is 3.14 eV with the supercell's settings. Unless it is said below, a deep level stays put while those edges move, so its depth changes by that edge's shift.", "The formation energies and levels are from single points in our DFT code with r²SCAN, at the same k-point, on the structures that VASP relaxed: the perfect cell's and the defect's at charges of +3, +2, +1, 0 and −1, and also as the trapped hole distorts it. The elements' energies are our DFT code's too, as the chemical potentials are. The structures, the spins, the orbitals that decide which states count and the relaxation that follows a capture are VASP's. So are r²SCAN's own gap and band edges above, and the energy by which the perfect crystal traps a carrier, which therefore compares only roughly with the energies here.", "At a charge of −1, it has 1 V at 1.68 Å and 2 Y at 2.35 Å, where O had 1 V at 1.72 Å and 2 Y at 2.35 to 2.38 Å. At a charge of 0, with one unpaired electron and 60% of the atoms' spin on one N, it has 1 V at 1.77 Å and 2 Y at 2.41 Å, where O had 1 V at 1.72 Å and 2 Y at 2.35 to 2.38 Å. At a charge of +1, it has 1 O at 1.43 Å, 1 V at 1.86 Å and 2 Y at 2.45 Å, where O had 1 V at 1.72 Å and 2 Y at 2.35 to 2.38 Å, and lies 0.4 Å off the site, and one O atom has moved 1.0 Å towards the defect's site. At a charge of +2, with one unpaired electron and 78% of the atoms' spin on one N and one O, it has 1 O at 1.31 Å and 1 Y at 2.38 Å, where O had 1 V at 1.72 Å and 2 Y at 2.35 to 2.38 Å (of which 1 Y is now 2.67 Å away and 1 V is now 1.92 Å away), and lies 0.5 Å off the site, and one O atom has moved 1.0 Å towards the defect's site. At a charge of +3, it has 1 O at 1.25 Å and 1 Y at 2.36 Å, where O had 1 V at 1.72 Å and 2 Y at 2.35 to 2.38 Å (of which 1 Y is now 3.14 Å away and 1 V is now 1.98 Å away), and lies 0.8 Å off the site, and one O atom has moved 1.1 Å towards the defect's site.", "At a charge of 0 the defect can capture an electron from the conduction-band bottom, which frees 2.28 eV. The energy that the atoms then give to phonons is too sensitive to the small forces that were left on the initial structure, so it isn't given, and nor is what follows from it. Any error in HSE06's gap passes into these energies. The electron is taken from its band's edge, though by this method it first traps itself in this crystal, by 0.64 eV, which would lower the zero-phonon line by as much.", "N₂ and O₂ are taken as no richer than at 1000 K and 1 bar, and all else is at 0 K. With the Fermi level near enough to the valence-band top its energy is below zero, so it would form until it had pushed the Fermi level back.", "The charge +1 came out stable by no more than this method's error, so it may not be stable at all. No charge more positive than +3 was calculated, though it may reach one, so a level may be missing, and the formation energy too high. Only the nearest neighbours are listed, so longer bonds may be left out. In such a compound of V, HSE06's gap may be too wide as well as too narrow, and the levels' depths err with it. The edges' error also passes into the formation energies of charged states, and of those with a shallow or localised carrier.", "With two or more holes, this defect may have a lower structure than the search found, since the atoms around it can then bond or move in more ways than were tried. So the values that this is likeliest to change aren't given, and the others are for the structures that were found.", "The remaining notes are on the crystal's structure and ground state.", "The crystal lies 24 meV per atom above another structure of this formula, a measured one (COD 9009764) in space group I4_1/amd."]}, "run_times": {"this_property": ["Our DFT code, r²SCAN single point, 8 runs: from 4 s (12 atoms, 75 k-points) to 35 s (60 atoms, 1 k-point, spin-polarised) on 4 vCPUs (Intel Xeon), summing to 2.7 min.", "Our DFT code, HSE06 single point with band energies (12 atoms, 32 k-points, bands at 2 k-points): 19 s on 16 vCPUs (Intel Xeon).", "Our DFT code, r²SCAN single point with band energies, 2 runs (12 atoms, 128 k-points): 6 s (bands at 4 k-points) and 19 s (bands at 15 k-points) on 4 vCPUs.", "Our DFT code, r²SCAN DFPT Γ-point phonons, permittivity and Born charges with their ground state (12 atoms, 75 k-points, further k-points of its own for the field's response): 27 s on 4 vCPUs (Intel Xeon 6975P-C).", "pydefect, finite-size charge corrections, 23 runs: 2 to 4 s each on 4 vCPUs (AMD EPYC), summing to 58 s.", "Its runs, timed or not, include those on the perfect crystal, and any on an element, but not those behind its hull of competing phases."]}}